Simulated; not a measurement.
{"formula": "LiSrBi", "space_group": "Pnma", "property": "phonon spectrum", "method": {"name": "harmonic phonons by finite displacements in r²SCAN+rVV10", "program": "The DFT code for the forces and phonopy 4.13 for the interpolation, with our own scripts for the force constants and sums", "known_error": "In our tests of r²SCAN on insulators without moments, the highest optical frequency at Γ, without any longitudinal shift, was typically 1.3% from the measured one (91 crystals) and the entropy at 298 K 1.2% (62), with nine in ten within about 6 and 4%, but one soft polar mode was 30% too low."}, "notes": ["The force constants are from frozen waves at 8 distinct wavevectors, on a superlattice that is at least 9 Å across.", "The LO–TO splitting is from Born charges and ε∞ found by perturbation theory with r²SCAN.", "The optical frequencies at Γ are without the shift of the longitudinal modes.", "On a superlattice under 10 Å across the displacements may be off by 5% or more, since it has few of the long waves on which they rest.", "The sums over the modes are given whether or not the crystal survives to each temperature, and leave out anharmonicity and thermal expansion.", "An instability between the calculated wavevectors could be missed, as could a weak one to a uniform strain.", "The Debye temperature is that of a Debye spectrum with the same mean frequency, and can lie far from the usual one, which rests on the sound waves.", "The dispersion's lines are in the reciprocal axes of the conventional cell, and run from Γ up to the wave that doubles the primitive cell. A point with * is interpolated, which is least sure for the lowest branches, and can make a real mode imaginary. At ζ = 0 the longitudinal modes have their shift for that direction. On a superlattice under 10 Å across, a low mode with * can be off by half or more, as one was in our test of HfVGe.", "Wavevectors q are in the reciprocal axes of the conventional cell.", "The vibrations are calculated without spin–orbit coupling, which can shift them with such heavy atoms.", "The remaining notes are on the crystal's structure and ground state.", "The ground state's two gaps alone don't show whether spin–orbit coupling has inverted the bands.", "Without spin–orbit coupling, the gap in r²SCAN+rVV10 of a compound of Pb, Bi or Po can be far wider than the real one, as it is in PbTe and Bi₂Te₃.", "With spin–orbit coupling a gap in r²SCAN+rVV10 is usually too narrow, unless the bands are inverted, so it needn't be nearer the real one than the gap without."], "caution": "The crystal's structure or ground state is in some doubt; see the notes after the results.", "values": {"has_imaginary_modes": false, "highest_frequency_cm-1": 337, "optical_frequencies_at_gamma_cm-1": [51, 62, 64, 64, 66, 67, 71, 74, 78, 87, 88, 90, 95, 98, 98, 100, 100, 106, 113, 119, 135, 211, 213, 220, 233, 310, 316, 316, 318, 320, 321, 322, 325], "highest_longitudinal_frequency_at_gamma_cm-1": 331, "frequencies_at_zone_boundary_cm-1": {"q = (0, 0, 1/2)": [37, 37, 42, 42, 54, 54, 67, 67, 69, 69, 72, 72, 90, 90, 91, 91, 94, 94, 105, 105, 122, 122, 125, 125, 213, 213, 221, 221, 317, 317, 317, 317, 318, 318, 326, 326], "q = (1/2, 0, 0)": [37, 37, 42, 42, 56, 56, 60, 60, 66, 66, 77, 77, 89, 89, 95, 95, 101, 101, 101, 101, 106, 106, 134, 134, 214, 214, 236, 236, 313, 313, 316, 316, 320, 320, 328, 328], "q = (1/2, 0, 1/2)": [47, 47, 47, 47, 52, 52, 59, 59, 67, 67, 73, 73, 90, 90, 94, 94, 103, 103, 104, 104, 115, 115, 119, 119, 221, 221, 222, 222, 317, 317, 318, 318, 319, 319, 325, 325], "q = (0, 1/2, 1/2)": [54, 54, 59, 59, 61, 61, 61, 61, 76, 76, 84, 84, 88, 88, 89, 89, 89, 89, 103, 103, 117, 117, 121, 121, 214, 214, 224, 224, 308, 308, 308, 308, 327, 327, 337, 337], "q = (1/2, 1/2, 1/2)": [56, 56, 56, 56, 62, 62, 62, 62, 79, 79, 79, 79, 88, 88, 88, 88, 104, 104, 104, 104, 109, 109, 109, 109, 226, 226, 226, 226, 308, 308, 308, 308, 334, 334, 334, 334], "q = (1/2, 1/2, 0)": [56, 56, 56, 56, 62, 62, 62, 62, 79, 79, 79, 79, 89, 89, 89, 89, 105, 105, 105, 105, 108, 108, 108, 108, 224, 224, 224, 224, 309, 309, 309, 309, 329, 329, 329, 329], "q = (0, 1/2, 0)": [56, 56, 61, 61, 61, 61, 64, 64, 74, 74, 84, 84, 86, 86, 88, 88, 98, 98, 104, 104, 112, 112, 119, 119, 216, 216, 221, 221, 309, 309, 310, 310, 328, 328, 328, 328]}, "dispersion_cm-1": {"(ζ, 0, 0)": {"ζ = 0": [0, 0, 0, 51, 62, 64, 64, 66, 67, 71, 74, 78, 88, 88, 90, 95, 98, 98, 100, 106, 113, 119, 128, 135, 211, 220, 226, 233, 310, 316, 316, 317, 320, 321, 322, 325], "ζ = 1/4*": [21, 23, 33, 47, 58, 59, 59, 65, 68, 74, 75, 76, 87, 92, 93, 95, 97, 98, 101, 105, 108, 114, 130, 137, 212, 217, 231, 236, 311, 315, 316, 316, 320, 321, 325, 328], "ζ = 1/2": [37, 37, 42, 42, 56, 56, 60, 60, 66, 66, 77, 77, 89, 89, 95, 95, 101, 101, 101, 101, 106, 106, 134, 134, 214, 214, 236, 236, 313, 313, 316, 316, 320, 320, 328, 328]}, "(0, ζ, 0)": {"ζ = 0": [0, 0, 0, 51, 62, 64, 64, 66, 67, 71, 74, 78, 87, 88, 90, 95, 98, 98, 100, 100, 113, 119, 131, 135, 211, 213, 220, 233, 310, 316, 316, 317, 320, 322, 325, 331], "ζ = 1/4*": [36, 39, 51, 57, 62, 64, 65, 66, 71, 72, 75, 76, 86, 89, 89, 89, 98, 98, 102, 105, 109, 115, 125, 131, 214, 214, 219, 228, 308, 313, 314, 318, 323, 323, 324, 331], "ζ = 1/2": [56, 56, 61, 61, 61, 61, 64, 64, 74, 74, 84, 84, 86, 86, 88, 88, 98, 98, 104, 104, 112, 112, 119, 119, 216, 216, 221, 221, 309, 309, 310, 310, 328, 328, 328, 328]}, "(0, 0, ζ)": {"ζ = 0": [0, 0, 0, 51, 62, 64, 65, 66, 67, 71, 74, 78, 87, 88, 90, 95, 98, 100, 100, 106, 113, 119, 125, 136, 211, 213, 220, 235, 310, 316, 316, 320, 321, 322, 325, 326], "ζ = 1/4*": [20, 22, 28, 54, 56, 57, 67, 68, 68, 69, 73, 75, 87, 89, 90, 93, 96, 98, 101, 106, 116, 120, 126, 132, 212, 214, 217, 230, 313, 316, 317, 319, 320, 321, 325, 326], "ζ = 1/2": [37, 37, 42, 42, 54, 54, 67, 67, 69, 69, 72, 72, 90, 90, 91, 91, 94, 94, 105, 105, 122, 122, 125, 125, 213, 213, 221, 221, 317, 317, 317, 317, 318, 318, 326, 326]}}, "density_of_states": {"bin_width_cm-1": 20, "percent_of_modes": [0, 2, 12, 18, 16, 15, 4, 0, 0, 0, 5, 6, 0, 0, 0, 11, 11]}, "mean_frequency_cm-1": 150, "mean_frequency_by_element_cm-1": {"Li": 282, "Sr": 100, "Bi": 69}, "debye_temperature_of_the_mean_frequency_K": 288, "widest_gap_cm-1": 74, "branch_groups": [{"branches": 24, "range_cm-1": [0, 137], "kinetic_energy_percent": {"Bi": 50, "Sr": 49}}, {"branches": 4, "range_cm-1": [211, 236], "kinetic_energy_percent": {"Li": 95}}, {"branches": 8, "range_cm-1": [308, 337], "kinetic_energy_percent": {"Li": 98}}], "zero_point_energy_meV_per_atom": 27.9, "vibrational_free_energy_meV_per_atom": {"50 K": 27, "100 K": 21, "200 K": -4, "298 K": -40, "600 K": -192, "1000 K": -454}, "vibrational_entropy_J_per_K_mol_atoms": {"50 K": 6.8, "100 K": 16.6, "200 K": 30.3, "298 K": 39.4, "600 K": 56.3, "1000 K": 68.9}, "isochoric_heat_capacity_J_per_K_mol_atoms": {"50 K": 10.9, "100 K": 17.2, "200 K": 22.0, "298 K": 23.5, "600 K": 24.6, "1000 K": 24.8}, "isochoric_specific_heat_at_298_K_J_per_g_K": 0.232, "mean_on_site_force_constant_N_per_m": {"Li": 34, "Sr": 57, "Bi": 67}, "rms_displacement_along_one_axis_at_298_K_Å": {"Li": 0.147, "Sr": 0.111, "Bi": 0.1}, "rms_displacement_along_one_axis_at_0_K_Å": {"Li": 0.097, "Sr": 0.046, "Bi": 0.036}, "rms_displacement_by_axis_at_298_K_Å": {"Li": {"a": 0.174, "b": 0.13, "c": 0.133}, "Sr": {"a": 0.104, "b": 0.109, "c": 0.118}, "Bi": {"a": 0.103, "b": 0.094, "c": 0.104}}}, "structure": {"cell": {"a": 8.148, "b": 4.894, "c": 8.594}, "sites": [["Li", "4c", 0.1589, 0.25, 0.0753], ["Sr", "4c", 0.0038, 0.25, 0.7077], ["Bi", "4c", 0.276, 0.25, 0.4062]], "relaxed_in": "r²SCAN+rVV10", "starting_structure": "a calculated one from the Materials Project"}, "ground_state": {"method": "r²SCAN+rVV10", "program": "dft", "energy_above_hull_meV_per_atom": 0, "magnetic_order": "none"}, "notes_on_the_results": {"notes": ["The zone's boundary is listed only where a wave doubles the cell. The softest mode there has 71% of its kinetic energy on Bi and 27% on Sr, and moves the atoms mostly along a.", "The remaining notes are on the crystal's structure and ground state.", "Only estimates put some other structures of this formula higher, so one may still be lower. They rest partly on a stored DFT result in the DFT code's r²SCAN, shifted by a fit to the scale of the DFT code's r²SCAN+rVV10, and partly on a structure that a learned potential relaxed, and DFT didn't."]}, "run_times": {"this_property": ["r²SCAN+rVV10 single point, 51 runs: from 11 s (12 atoms, 192 k-points) to 61 s (24 atoms, 96 k-points) on 16 vCPUs (AMD EPYC), summing to 35 min.", "r²SCAN DFPT permittivity and Born charges with their ground state (12 atoms, 72 k-points, 270-point k-mesh for the density and further k-points of its own for the field's response): 76 s on 16 vCPUs (AMD EPYC).", "phonopy, phonon spectrum and thermal properties from given force constants (12 atoms): 3 s on 4 vCPUs (Intel Xeon).", "phonopy, phonon density of states from given force constants (12 atoms): 1 s on 4 vCPUs (Intel Xeon).", "phonopy, phonon dispersion from given force constants (12 atoms): 2 s on 4 vCPUs (Intel Xeon).", "Together these used 9.7 vCPU-hours."]}}